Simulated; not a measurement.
{"formula": "Rb2LiGdBr6", "space_group": "Fm-3m", "property": "Bader charges", "method": {"name": "r²SCAN+rVV10, with Bader's analysis of the density", "program": "our DFT code", "known_error": "In our tests on over 100 crystals, our DFT code's and VASP's mean charges of an element differed by 0.01 e in the median, and by about 0.3 e at most, in perchlorates, where our DFT code's match a calculation with all the electrons."}, "notes": ["A Bader charge is not an oxidation state: in a salt it's usually smaller, and in an alloy it also counts how the atoms share the space.", "Our own script averages the atoms' charges, and gives any maximum of the density on a bond between two like atoms of a non-metal or metalloid to those atoms.", "The remaining notes are on the crystal's structure and ground state.", "The gap of a halide in r²SCAN+rVV10 is typically 25 to 35% too narrow, by our tests.", "r²SCAN+rVV10 can choose the wrong magnetic order, or give one to a crystal that really has none."], "caution": "The crystal's structure or ground state is in some doubt; see the notes after the results.", "values": {"mean_charges_e": {"Rb": 0.88, "Li": 0.91, "Gd": 1.98, "Br": -0.78}, "mean_basin_volumes_Å3": {"Rb": 31.2, "Li": 3.7, "Gd": 16.5, "Br": 40.3}}, "structure": {"cell": {"a": 10.906}, "sites": [["Rb", "8c", 0.25, 0.25, 0.25], ["Li", "4a", 0, 0, 0], ["Gd", "4b", 0.5, 0.5, 0.5], ["Br", "24e", 0.2446, 0, 0]], "relaxed_in": "r²SCAN+rVV10", "starting_structure": "a calculated one from the Open Quantum Materials Database"}, "ground_state": {"method": "r²SCAN+rVV10", "program": "our DFT code", "energy_above_hull_meV_per_atom": 24, "magnetic_order": "ferromagnetic", "kind_of_order_is_decided_in_this_method": false}, "notes_on_the_results": {"notes": ["The remaining notes are on the crystal's structure and ground state.", "The magnetic order is undecided, since the lowest states are too close to rank with confidence. The spins lie 7.7 Å or more apart and hardly couple, so they would be paramagnetic at all but the lowest temperatures."]}, "run_times": {"this_property": ["Our DFT code, r²SCAN+rVV10 single point with Bader charges (10 atoms, 128 k-points, spin-polarised): 1.7 min on 4 vCPUs (Intel Xeon)."]}}